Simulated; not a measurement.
{"formula": "La2PdPt", "space_group": "R-3m", "property": "orbital make-up of the electronic states", "method": {"name": "r²SCAN, with Löwdin's projections of the states", "program": "our DFT code", "known_error": "In our tests on 61 crystals, our DFT code and VASP agreed within 0.05 eV on a centre and 1 point on a share nine times in ten, but another choice of orbitals often changes a share by 10 to 60% of itself, and typically moves a centre by 0.1 eV, or by 0.3 for an early metal's d and 0.7 for a metal's p."}, "notes": ["Our DFT code projects the states on free atoms' orbitals, made orthogonal by Löwdin's method, and our own script averages over energy, so counts and shares are approximate.", "A shell's centre is the mean energy of the middle 80% of its filled states, over all its element's atoms, and its marks are the means around their 10% and 90% points. Its count includes its share of the bonds, so a formally empty shell has one too.", "Energies are from the Fermi level, and states are counted down to −12 eV, or −17 for La 5d. A shell may have gaps between its marks, so its centre is a mean and needn't be a level. Weight in a distant band can pull a mark far out, and the centre too.", "Densities of states are of both spins, and are converged to about 5%, except beside narrow peaks and in dips. Those at the Fermi level are averaged over about 0.1 eV, so beside a steep edge they take in its tail.", "The rest of the states lies in shells that aren't named, such as most elements' outer s, or in no orbital, as between the atoms. Most metals' empty p shells aren't projected on, so their neighbours' counts and shares take in part of that weight.", "The d shell of La is wide enough to take in part of the neighbours' states, so its weight in the filled states and at the Fermi level can be too high.", "The f shell of La is empty in the free atom, so its count is mixed in from other states, and its weight in the filled states and at the Fermi level depends much on the projection.", "These states are calculated without spin–orbit coupling, which would split Pt 5d."], "caution": "The crystal's structure or ground state is in some doubt; see the notes after the results.", "structure": {"cell": {"a": 4.256, "c": 20.828}, "sites": [["La", "6c", 0, 0, 0.2482], ["Pd", "3a", 0, 0, 0], ["Pt", "3b", 0, 0, 0.5]], "relaxed_in": "r²SCAN", "starting_structure": "a calculated one from the Alexandria database"}, "values": {"filled_shells": {"La 5d": {"electrons_per_atom": 2.0, "centre_eV": -2.6, "lower_mark_eV": -4.2, "upper_mark_eV": -0.3}, "La 4f": {"electrons_per_atom": 0.2, "centre_eV": -2.47, "lower_mark_eV": -3.8, "upper_mark_eV": -0.3}, "Pd 4d": {"electrons_per_atom": 9.3, "centre_eV": -3.35, "lower_mark_eV": -4.0, "upper_mark_eV": -3.0}, "Pt 5d": {"electrons_per_atom": 8.9, "centre_eV": -3.59, "lower_mark_eV": -4.1, "upper_mark_eV": -3.1}}, "states_at_the_fermi_level_per_eV_per_atom": 0.56, "mean_states_per_eV_per_atom_in_ranges_from_the_fermi_level": {"−1.5 to 0 eV": 0.33, "−0.3 to 0 eV": 0.47, "0 to 0.3 eV": 0.53, "0 to 1.5 eV": 1.18}, "shares_at_the_fermi_level_percent": {"La 5d": 58, "La 4f": 8, "Pt 5d": 2, "Pd 4d": 2, "the rest": 30}, "states_at_the_fermi_level_per_eV_per_atom_of_its_element": {"La 5d": 0.65, "La 4f": 0.087, "Pd 4d": 0.047, "Pt 5d": 0.055}}, "ground_state": {"method": "r²SCAN", "program": "our DFT code", "energy_above_hull_meV_per_atom": 51, "magnetic_order": "none"}, "notes_on_the_results": {"notes": ["Within 1.5 eV of the Fermi level the density of states, per eV and atom and averaged over about 0.1 eV, is highest (2.31) at +1.05 eV. Within 1.5 eV of the Fermi level it is lowest (0.031) at −1.40 eV.", "The remaining notes are on the crystal's structure and ground state.", "The crystal lies 51 meV per atom above another structure of this formula, one from Alexandria in space group P2_1/m."]}, "run_times": {"this_property": ["Our DFT code, r²SCAN single point with density of states (4 atoms, 10×10×10 k-mesh, 18×18×18 k-mesh for the density of states): 20 s on 16 vCPUs (Intel Xeon)."]}}